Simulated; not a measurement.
{"formula": "Zr3O", "space_group": "R32", "property": "surface energy and work function", "of": {"face": "(0 0 0 1)", "terminations": ["3 Zr, with O at 1.29 Å beneath it as cut", "O, with 3 Zr at 1.31 Å beneath it as cut"]}, "method": {"name": "r²SCAN on a slab", "program": "dft", "known_error": "In our r²SCAN tests, work functions were 0.2 eV too low on average and up to 0.7 (37 faces of 16 crystals), and five elements' mean surface energies within 21% of measurement; compounds' are untested."}, "notes": ["The surface stress is rough: in our test on one face of a metal, it went from 0.8 to 1.9 N/m with the mesh and the thickness.", "The cut breaks 32.5 Zr–Zr (3.17 to 3.24 Å) and 10.8 Zr–O (2.27 Å) bonds per nm², for the two new faces together.", "The slab's two sides differ, so its energy and stress are their means, and any pair of numbers is in the order of the terminations.", "The slab is bare and stoichiometric. A learned potential (PET-OMat) chose its cut and starting positions, from which r²SCAN relaxed it, with its middle held. A reconstruction may have been missed, and no other thickness was tried."], "structure": {"cell": {"a": 5.654, "c": 31.167}, "sites": [["Zr", "9d", 0.3402, 0, 0], ["Zr", "9e", 0.3426, 0, 0.5], ["Zr", "18f", 0.0011, 0.6592, 0.0836], ["O", "6c", 0, 0, 0.2085], ["O", "6c", 0, 0, 0.3748]], "relaxed_in": "r²SCAN", "starting_structure": "a calculated one from the Materials Project", "slab": {"atoms": 16, "thickness_A": 10.4, "surface_cell": {"a": 5.65, "b": 5.65, "gamma": 120.0}}}, "values": {"mean_surface_energy_J_per_m2": 1.94, "work_function_eV": [4.29, 3.92], "mean_tensile_surface_stress_averaged_over_directions_N_per_m": 0.6, "outer_atoms_move_out_from_slab_middle_A": [{"Zr": -0.1}, {"O": -0.35}]}, "ground_state": {"method": "r²SCAN", "program": "dft", "energy_above_hull_meV_per_atom": 0, "magnetic_order": "none"}, "notes_on_the_results": {"notes": ["Another cut of this face gives 1.9 J/m², as the mean of its two sides."]}, "run_times": {"this_property": ["The learned potential PET-OMat, screening and relaxations of candidate slabs, 4 runs: from 70 s (at most 112 atoms, 1 face) to 4.8 min (at most 190 atoms, 1 face) on 16 vCPUs (AMD EPYC), summing to 12 min.", "r²SCAN relaxation in a fixed cell, 5 runs (cell with vacuum): from 43 s (16 atoms, 49 k-points, 6 steps) to 1.9 h (112 atoms, 14 k-points, 7 steps) on 16 vCPUs (AMD EPYC), summing to 3.1 h.", "r²SCAN single point, 7 runs: from 9 s (16 atoms, 100 k-points, cell with vacuum) to 14 min (80 atoms, 30 k-points, cell with vacuum) on 16 vCPUs (AMD EPYC), summing to 29 min.", "r²SCAN single point (112 atoms, 20 k-points, cell with vacuum): 13 min on 32 vCPUs (AMD EPYC).", "Together these used 67 vCPU-hours.", "These runs were for 5 cuts of its faces together."]}}